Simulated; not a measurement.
{"formula": "Rh2MnAl", "space_group": "Fm-3m", "property": "Raman spectrum", "method": {"name": "harmonic modes at Γ, from force constants by displacements in r²SCAN", "program": "The DFT code, with our own scripts for the modes and their symmetries", "known_error": "In our tests on 8 metals, half of 23 measured Raman lines were met within 2.1%, but three were 13 to 15% off."}, "notes": ["The lines' areas aren't calculated.", "The magnetic order has less symmetry than the atoms, and the modes are averaged over its domains, so any splitting that it causes is left out.", "Scattering by magnons is left out.", "The k-points can move a metal's low modes far: in our tests a denser mesh raised one by half in one metal, and made a large imaginary one real in another.", "The remaining notes are on the crystal's structure and ground state.", "r²SCAN can give a metal moments that are too large, or that the real one lacks, and can choose the wrong order."], "caution": "Some of these results are doubtful; see the notes after them.", "values": {"lines_allowed_by_symmetry": 1, "strongest_line_cm-1": 194, "strongest_line_percent_of_area": null, "strongest_line_efficiency_1e-9_per_cm_per_sr": null, "total_efficiency_1e-9_per_cm_per_sr": null, "lines": [{"frequency_cm-1": 194, "symmetry": "T2g", "kinetic_energy_and_motion": "Rh 100%"}], "optical_modes_by_where_symmetry_allows_them": {"Raman": "T2g", "infrared": "2T1u"}}, "structure": {"cell": {"a": 6.013}, "sites": [["Rh", "8c", 0.25, 0.25, 0.25], ["Mn", "4a", 0, 0, 0], ["Al", "4b", 0.5, 0.5, 0.5]], "relaxed_in": "r²SCAN", "starting_structure": "a calculated one from the Materials Project"}, "ground_state": {"method": "r²SCAN", "program": "dft", "energy_above_hull_meV_per_atom": 0, "magnetic_order": "antiferromagnetic"}, "notes_on_the_results": {"notes": ["In r²SCAN the crystal has no gap, so any laser would be in resonance.", "A separate calculation of its harmonic spectrum, by frozen waves, found no imaginary mode at its own wavevectors."]}, "run_times": {"this_property": ["r²SCAN finite-difference Γ-point phonons with their ground state (8 atoms, 864 k-points, spin-polarised): 4.9 min on 16 vCPUs (AMD EPYC)."]}}